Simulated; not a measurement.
{"formula": "Co2MoSi", "space_group": "P4/mmm", "property": "optical response and colour of a metal", "method": {"name": "r²SCAN", "program": "dft", "known_error": "In our tests on 21 metals, its reflectance near 633 nm missed the measured one by 4 percentage points in the median, but by 19 to 28 in copper, TiN and AuAl₂, and in an earlier test by 38 in VN."}, "notes": ["The spectrum is that of independent particles, without local fields or spin–orbit coupling. The free electrons' damping isn't calculated, but taken as 0.1 eV. The transitions between bands are smeared by 0.1 eV, and their lifetimes, which would smooth peaks and dips, are left out.", "A reflectance is a flat surface's at normal incidence, and the colour is that of its mirror reflection in daylight. They and ε are means over polarisations. The film is free-standing and has that mean ε, and the sunlight is AM1.5G. The sphere is far smaller than the wavelength, and a value for a range is a mean over photon energy. The dip is the lowest clear local minimum from 390 to 750 nm, and its place is only rough.", "These are the figures of the magnetic order that is given, and can change much with that order. The plasma energy and colour can be far off if the moments are false.", "The lowest plasmon is taken as the first energy at which ε₁ rises through zero with an ε₂ under 2, or under 5 if that zero is sharp. The strongest peak of energy loss can lie far higher. Over 8 eV ε₁ often grazes zero, so the plasmon can be many eV wide, and another zero could have counted. Its energy hasn't been tested against measurement.", "The remaining notes are on the crystal's structure and ground state.", "r²SCAN puts the magnetic metals Cr, Fe and Co too low in energy beside many of their compounds, so one that has been made can seem unstable, most of all where that element is among its competing phases.", "r²SCAN can give a metal moments that are too large, or that the real one lacks, and can choose the wrong order."], "caution": "The crystal's structure or ground state is in some doubt; see the notes after the results.", "values": {"unscreened_plasma_energy_of_free_electrons_eV": 5.58, "least_unscreened_plasma_energy_over_polarisations_eV": 4.24, "polarisation_of_plasmon_and_onset": "across c", "lowest_plasmon_eV": 22.34, "interband_onset_eV": null, "reflectance_percent": {"450 nm": 59, "550 nm": 57, "633 nm": 52, "650 nm": 51}, "permittivity_at_633_nm": {"ε1": 14, "ε2": 24}, "dip_in_reflectance": {"wavelength_nm": 670, "reflectance_percent": 50}, "interband_ε2": {"0.5 eV": 33, "0.75 eV": 20, "1 eV": 20, "1.25 eV": 22, "1.5 eV": 24, "2 eV": 25, "3 eV": 21, "5 eV": 9.7}, "colour_CIELAB": {"L*": 80, "a*": -3, "b*": -3, "C*": 4}, "sunlight_absorbed_by_an_opaque_piece_percent": 42, "daylight_through_a_10_nm_film_percent": 14, "width_of_hyperbolic_range_eV": 0.0, "absorption_of_a_small_sphere_in_water_um2_per_um3": {"400 to 700 nm": 9.1, "700 to 1350 nm": 5.1}, "mean_interband_ε2_from_800_to_2500_nm": 22}, "structure": {"cell": {"a": 2.675, "c": 6.435}, "sites": [["Co", "2g", 0, 0, 0.2906], ["Mo", "1c", 0.5, 0.5, 0], ["Si", "1d", 0.5, 0.5, 0.5]], "relaxed_in": "r²SCAN", "starting_structure": "a calculated one from the Alexandria database"}, "ground_state": {"method": "r²SCAN", "program": "dft", "energy_above_hull_meV_per_atom": 108, "magnetic_order": "ferromagnetic", "kind_of_order_is_decided_in_this_method": false}, "notes_on_the_results": {"notes": ["The free electrons' plasma energy is 5.58 eV (6.1 across c and 4.2 along c). The plasmon is given for light polarised across c, where the crystal conducts best. That polarisation's ε₁ first rises through zero at 1.24 eV, but with an ε₂ of 23 that is too damped to count as a plasmon. The lowest zero that is sharp, or has little loss, is the plasmon at 22.34 eV.", "Up to 8 eV, the mean ε₂ of the transitions between bands has a local peak of 31 at 2.4 eV. For light polarised across c, the ε₂ of the transitions between bands is already over 1 at 0.3 eV, the lowest energy that is looked at, so no onset is given. A clear window, in which it stays under 1 just above the plasmon, is looked for only where the plasmon lies under 5 eV.", "At 633 nm, depending on the polarisation, it reflects 53% across c and 49% along c, a contrast of 4 points.", "The absorption of a small sphere of it in water has no strong, clear peak between 0.5 and 5 eV, but rises to 50 μm² per μm³ by 5 eV. The sphere's plasmon needs ε₁ near −3.5 and a small ε₂.", "From 4.72 eV to 6.26 eV, ε₁ is negative for one polarisation and positive for another, and that is the widest of several such stretches. But to count as hyperbolic it has to be larger in size than ε₂ in both, and no such range is 0.05 eV wide. Within that stretch it comes nearest at 5.44 eV, where ε is −4.0 + 8.0i across c and 2.9 + 9.2i along c.", "The remaining notes are on the crystal's structure and ground state.", "The magnetic order is undecided, since the lowest states are too close to rank with confidence."]}, "run_times": {"this_property": ["r²SCAN single point with independent-particle optics (4 atoms, 4,800 k-points, 2,400-point k-mesh for the optics, 59 bands, k·p interpolation between the k-points, spin-polarised): 2.9 min on 4 vCPUs (Intel Xeon)."]}}